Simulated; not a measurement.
{"formula": "Tl3PmHo2Se6", "space_group": "C2/m", "property": "effective masses", "method": {"name": "r²SCAN+rVV10 without spin–orbit coupling or phonons, as the bare bands' conductivity masses, averaged over each edge's carriers at 300 K", "program": "Our DFT code and BoltzTraP2 26.3.1", "known_error": "We have no test with 4f electrons in the core, and in our tests against HSE06 with spin–orbit coupling, r²SCAN's mean masses were 8% off for the electrons of 12 semiconductors and 13% off for the holes of nine, which were mostly too light."}, "notes": ["A carrier's mass is the harmonic mean over directions.", "The distance to the next band is the least at one k-point, among the states within 0.1 eV of the edge.", "Spin–orbit coupling on its heavy atoms can change the masses markedly.", "Real 4f levels, which are left out, can lie within the gap, and then take the place of a band edge.", "Coordinates of k are in the reciprocal axes of the conventional cell.", "The remaining notes are on the crystal's structure and ground state.", "Pm and Ho are calculated as trivalent, with their 4f electrons held in the core, so those moments and levels are left out. Their PAW files are pslibrary's, regenerated with an added f projector that was set by agreement with VASP.", "The gap in r²SCAN+rVV10 is typically 20 to 30% too narrow, by our tests.", "The ground state's values with spin–orbit coupling are our DFT code's without it, plus the changes that VASP finds in r²SCAN, since our DFT code can't add it with our PAW files that hold 4f electrons in the core."], "values": {"electron_mass_mₑ": 0.75, "electron_masses_by_direction_mₑ": {"along a": 0.49, "along b": 0.56, "normal to the ab plane": 4.6}, "electron_density_of_states_mass_mₑ": 3.4, "effective_density_of_conduction_states_at_300_K_per_cm3": 1.6e+20, "conduction_bottom_at": "zone-boundary point k = (0.5, 0.5, −0.5)", "distance_to_the_next_conduction_band_eV": 0.05, "hole_mass_mₑ": 0.28, "hole_masses_by_direction_mₑ": {"normal to the ab plane": 0.17, "along a": 0.43, "along b": 0.43}, "hole_density_of_states_mass_mₑ": 0.3, "effective_density_of_valence_states_at_300_K_per_cm3": 4.2e+18, "valence_top_at": "zone-boundary point k = (0, 0, 0.5)", "distance_to_the_next_valence_band_eV": 1.01}, "structure": {"cell": {"a": 7.198, "b": 12.463, "c": 8.053, "beta": 107.33}, "sites": [["Tl", "2a", 0, 0, 0], ["Tl", "4g", 0, 0.3355, 0], ["Pm", "2d", 0, 0.5, 0.5], ["Ho", "4h", 0, 0.1669, 0.5], ["Se", "4i", 0.2267, 0, 0.7056], ["Se", "8j", 0.2401, 0.3292, 0.7078]], "relaxed_in": "r²SCAN+rVV10", "starting_structure": "a calculated one from the Alexandria database"}, "ground_state": {"method": "r²SCAN+rVV10", "program": "our DFT code", "energy_above_hull_meV_per_atom": 2, "magnetic_order_without_4f_moments": "none"}, "run_times": {"this_property": ["Our DFT code, r²SCAN+rVV10 single point with band energies, 6 runs (12 atoms, 30 k-points): from 11 s (bands at 55 k-points) to 58 s (bands at 261 k-points) on 16 vCPUs (Intel Xeon), summing to 3.7 min.", "Our DFT code, r²SCAN+rVV10 single point with band energies (12 atoms, 30 k-points, bands at 1 k-point): 13 s on 4 vCPUs (Intel Xeon).", "BoltzTraP2, band interpolation and Boltzmann transport (12 atoms, 5 bands, 690 irreducible k-points): 28 s on 4 vCPUs (AMD EPYC).", "Together these used 62 vCPU-minutes."]}}